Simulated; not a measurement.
{"formula": "NaCu3F6", "space_group": "Cmmm", "property": "magnetic ordering temperature, exchange couplings and magnons", "method": {"name": "r²SCAN linear response, with a classical Monte Carlo", "program": "The DFT code and UppASD 6.0.2", "known_error": "Our tests had too few crystals with such spins to give its error, but a weak ferromagnet's temperature can be over ten times too high."}, "notes": ["These values belong to the calculated collinear order, which may well not be the real one, and another order would have others.", "The spins are turned slightly, with all the electrons free to relax, and the energy is mapped on E = −Σ J e·e over pairs of unit vectors, so a positive J favours parallel spins.", "The response is on a k-mesh of 768 points, with 112 empty bands and a smearing of 0.1 eV.", "The response leaves out the U with which the crystal was relaxed.", "The Curie–Weiss temperature is much rougher than an ordering temperature, and can have the wrong sign where couplings compete.", "An element's sites are numbered as they come in the structure.", "The remaining notes are on the crystal's structure and ground state.", "r²SCAN+U can choose the wrong magnetic order, or give one to a crystal that really has none."], "caution": "Some of these results are doubtful; see the notes after them.", "values": {"curie_temperature_K": null}, "structure": {"cell": {"a": 7.068, "b": 10.448, "c": 3.335}, "sites": [["Na", "2a", 0, 0, 0], ["Cu", "2b", 0.5, 0, 0], ["Cu", "4f", 0.25, 0.25, 0.5], ["F", "4j", 0, 0.1674, 0.5], ["F", "8p", 0.1939, 0.3741, 0]], "relaxed_in": "r²SCAN+U (U = 3 eV on Cu)", "starting_structure": "a calculated one from the Alexandria database"}, "ground_state": {"method": "r²SCAN+U", "program": "dft", "energy_above_hull_meV_per_atom": 76, "magnetic_order": "ferromagnetic"}, "notes_on_the_results": {"notes": ["This response gave KCuF₃ over four times its measured temperature, so for a fluoride with spins on Cu none of the figures below is given as a value.", "An oxide or a halide without a gap is often a false metal, whose couplings can be far from the real crystal's.", "In this calculation it is a metal. Its spins are Cu1 0.71 and Cu2 0.64 μB, with what they induce around them.", "The chief couplings in meV, each with the first atom's number of such neighbours: Cu1–Cu1 −0.34 (2 at 3.34 Å), +0.5 (4 at 6.31 Å); Cu2–Cu2 +3.1 (2 at 3.34 Å), +9.1 (2 at 3.53 Å), −1.2 (2 at 7.07 Å); Cu1–Cu2 +4.4 (8 at 3.57 Å), −0.23 (8 at 6.14 Å).", "All of one atom's couplings add up to: Cu1 +32.3, Cu2 +37.4 meV. The model fades them out between 7 and 14 Å, and each sum is of the faded ones, though the chief couplings are given whole.", "In the model this order is stable against every small turn, so no spiral, canting or other order lies lower.", "In a classical Monte Carlo (UppASD) it orders at 92 K, against 138 K in mean field. Moments this small change their size as they turn, which the model leaves out, so the temperatures may be wrong by a factor of two or more. The Curie–Weiss temperature is +137 K.", "Magnons, by UppASD's linear spin-wave theory without anisotropy: their band is 204 meV wide, and the stiffness D of ħω = Dq² is 162 meV Å², the geometric mean of three principal values that run from 140 to 190. That is an exchange stiffness A of 1.1 pJ/m. The higher magnons would be broadened by the electrons' spin flips. The model holds these small moments at a fixed size, so its magnons may be far off.", "The remaining notes are on the crystal's structure and ground state.", "The lowest calculated mixture of competing phases rests on the fitted energy of Cu, with which that metal's compounds are usually off by 0.1 eV for each of its atoms, and seldom by over 0.3. Alloys and other metal-rich compounds of Cu are left out in r²SCAN+U, and one of them might lower the mixture.", "The crystal comes out as a metal with its U, which suits insulators: a U favours moments, and an order of charges or orbitals that would open a gap can be missed."]}, "run_times": {"this_property": ["r²SCAN single point (10 atoms, 120 k-points, spin-polarised, light settings): 29 s on 4 vCPUs (Intel Xeon).", "r²SCAN single point with exchange couplings (10 atoms, 768 k-points, spin-polarised): 52 min on 16 vCPUs (Intel Xeon).", "UppASD, classical Heisenberg Monte Carlo temperature scan with the model's ground state and spin waves (3 spins and 404 couplings per cell, supercells of some thousands of spins): 16 s on 16 vCPUs (Intel Xeon).", "Together these used 14 vCPU-hours."]}}